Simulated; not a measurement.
{"formula": "Ca2MgZnBi4", "space_group": "I-4m2", "property": "orbital make-up of the electronic states", "method": {"name": "r²SCAN+rVV10, with Löwdin's projections of the states", "program": "our DFT code", "known_error": "In our tests on 61 crystals, our DFT code and VASP agreed within 0.05 eV on a centre and 1 point on a share nine times in ten, but another choice of orbitals often changes a share by 10 to 60% of itself, and typically moves a centre by 0.1 eV, or by 0.3 for an early metal's d and 0.7 for a metal's p."}, "notes": ["Our DFT code projects the states on free atoms' orbitals, made orthogonal by Löwdin's method, and our own script averages over energy, so counts and shares are approximate.", "A shell's centre is the mean energy of the middle 80% of its filled states, over all its element's atoms, and its marks are the means around their 10% and 90% points. Its count includes its share of the bonds, so a formally empty shell has one too.", "In our tests against measurement (in arXiv:1505.05245 and arXiv:2007.11150), r²SCAN put the d states of Zn and Cd 1.6 to 3.2 eV too high.", "Energies are from the Fermi level, and states are counted down to −17 eV. A shell may have gaps between its marks, so its centre is a mean and needn't be a level. Weight in a distant band can pull a mark far out, and the centre too.", "Densities of states are of both spins, and are converged to about 5%, except beside narrow peaks and in dips. Those at the Fermi level are averaged over about 0.1 eV, so beside a steep edge they take in its tail.", "The rest of the states lies in shells that aren't named, such as most elements' outer s, or in no orbital, as between the atoms. Most metals' empty p shells aren't projected on, so their neighbours' counts and shares take in part of that weight.", "The empty d shell of Ca is projected on for the shares, and not for the counts.", "The d shell of Ca is wide enough to take in part of the neighbours' states, so its weight at the Fermi level can be too high.", "These states are calculated without spin–orbit coupling, which would split Bi 6p."], "structure": {"cell": {"a": 4.482, "c": 22.491}, "sites": [["Ca", "4e", 0, 0, 0.1128], ["Mg", "2c", 0, 0.5, 0.25], ["Zn", "2d", 0, 0.5, 0.75], ["Bi", "4e", 0, 0, 0.3329], ["Bi", "4f", 0, 0.5, 0.5011]], "relaxed_in": "r²SCAN+rVV10", "starting_structure": "a calculated one from the Open Quantum Materials Database"}, "values": {"filled_shells": {"Zn 3d": {"electrons_per_atom": 10.0, "centre_eV": -7.78, "lower_mark_eV": -7.8, "upper_mark_eV": -7.7}, "Bi 6s": {"electrons_per_atom": 1.9, "centre_eV": -11.0, "lower_mark_eV": -12.1, "upper_mark_eV": -7.1}, "Bi 6p": {"electrons_per_atom": 4.2, "centre_eV": -2.53, "lower_mark_eV": -5.1, "upper_mark_eV": -0.9}}, "states_at_the_fermi_level_per_eV_per_atom": 0.19, "mean_states_per_eV_per_atom_in_ranges_from_the_fermi_level": {"−1.5 to 0 eV": 0.43, "−0.3 to 0 eV": 0.17, "0 to 0.3 eV": 0.12, "0 to 1.5 eV": 0.31}, "shares_at_the_fermi_level_percent": {"Bi 6p": 65, "Ca 3d": 28, "Bi 6s": 3, "the rest": 4}, "states_at_the_fermi_level_per_eV_per_atom_of_its_element": {"Ca 3d": 0.21, "Zn 3d": 0.001, "Bi 6s": 0.011, "Bi 6p": 0.25}}, "ground_state": {"method": "r²SCAN+rVV10", "program": "our DFT code", "energy_above_hull_meV_per_atom": 35, "magnetic_order": "none"}, "notes_on_the_results": {"notes": ["Within 1.5 eV of the Fermi level the density of states, per eV and atom and averaged over about 0.1 eV, is highest (0.85) at the lower end of that range. Within 1.5 eV of the Fermi level it is lowest (0.11) at +0.05 eV."]}, "run_times": {"this_property": ["Our DFT code, r²SCAN+rVV10 single point with density of states, 2 runs (8 atoms, 8×8×8 k-mesh, 15×15×15 k-mesh for the density of states): 45 to 55 s each on 16 vCPUs (AMD EPYC).", "Of these, the runs added for the analysis of the shells (methods run: r²SCAN+rVV10) used 12 vCPU-minutes.", "Of these, the runs added for the analysis of the Fermi level (methods run: r²SCAN+rVV10) used 15 vCPU-minutes.", "A calculation may also rest on runs that weren't added for it."]}}